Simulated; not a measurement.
{"formula": "La2ScZn", "space_group": "Imm2", "property": "electric field gradients and quadrupole couplings", "method": {"name": "r²SCAN", "program": "dft", "known_error": "In our tests on 74 crystals, none a known magnet or with a U, 83 quadrupole couplings lay typically 10% from the measured ones, but small ones can be far off, and in four salts with nearly degenerate d orbitals Fe's Mössbauer splittings were mostly 1.6 to 3 times too large."}, "notes": ["The gradients are for atoms at rest. Vzz is the tensor's principal value of largest size. A coupling is the size of eQVzz/h, for the isotope's tabulated quadrupole moment Q (Stone, IAEA, INDC(NDS)-0833, 2021). A site's number counts its element's sites in the structure's order.", "The gradients are those of the magnetic state, whose order, uneven filling of the orbitals or slight distortion can give a site a gradient or an asymmetry that the structure's symmetry forbids. Where it makes a site's atoms differ, the largest is given. An NQR line leaves out the hyperfine field of that order, which would split it."], "caution": "Some of these results are doubtful; see the notes after them.", "values": {"sites": {"La1": {"Vzz_1e21_V_per_m2": 7.7, "asymmetry": 0.79, "isotope": "139La", "quadrupole_coupling_size_MHz": 38.3, "highest_NQR_line_MHz": 7.67}, "La2": {"Vzz_1e21_V_per_m2": -6.59, "asymmetry": 0.45, "isotope": "139La", "quadrupole_coupling_size_MHz": 32.8, "highest_NQR_line_MHz": 6.89}, "Sc": {"Vzz_1e21_V_per_m2": 2.86, "asymmetry": 0.26, "Vzz_axis": "along b", "isotope": "45Sc", "quadrupole_coupling_size_MHz": 15.2, "highest_NQR_line_MHz": 3.24}, "Zn": {"Vzz_1e21_V_per_m2": -1.02, "asymmetry": 0.17, "isotope": "67Zn", "quadrupole_coupling_size_MHz": 3.0, "highest_NQR_line_MHz": 0.896}}}, "structure": {"cell": {"a": 3.689, "b": 5.436, "c": 11.29}, "sites": [["La", "2a", 0, 0, 0], ["La", "2b", 0, 0.5, 0.2077], ["Sc", "2a", 0, 0, 0.4221], ["Zn", "2b", 0, 0.5, 0.7378]], "relaxed_in": "r²SCAN", "starting_structure": "a calculated one from the Alexandria database"}, "ground_state": {"method": "r²SCAN", "program": "dft", "energy_above_hull_meV_per_atom": 56, "magnetic_order": "antiferromagnetic", "kind_of_order_is_decided_in_this_method": false}, "notes_on_the_results": {"notes": ["At La1, La2 and Zn, a coarser mesh of k-points may change the gradient by up to a quarter, or by 0.04 × 10²¹ V/m² where it is small.", "The remaining notes are on the crystal's structure and ground state.", "The magnetic order is undecided, since the lowest states are too close to rank with confidence. Only some starts reach its moments, and DFT often gives such a metal moments that the real one lacks, so this one's may not be real."]}, "run_times": {"this_property": ["r²SCAN single point with electric field gradients, 2 runs (8 atoms, spin-polarised): 3.4 min (800 k-points) and 9.1 min (2,100 k-points) on 16 vCPUs (AMD EPYC)."]}}